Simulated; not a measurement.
{"formula": "Ca3LaAs3", "space_group": "P2_13", "property": "large polarons", "method": {"name": "r²SCAN+rVV10, by Fröhlich's model and Feynman's solution of it, from the band masses, the Born charges and the vibrations at Γ, with the response to a field in r²SCAN", "program": "dft", "known_error": "In our tests on six simple semiconductors and halides, the electrons' coupling lay within 20% of the value that follows from measurements in five (listed by Devreese, arXiv:cond-mat/0004497) and was half of it in CuCl (whose measured phonon we took from memory), and holes, edges of d or f bands and compounds of Pb, Bi or Po weren't tested."}, "notes": ["Spin–orbit coupling is left out. Where an edge is made of the levels of As, other than s levels, it can change that carrier's mass severalfold, and the other values change with the mass.", "Masses are in electron masses, at the polar phonons' energy from each band edge, and α is the Fröhlich coupling. The model leaves out short-range forces, which can trap a carrier whatever its α.", "The remaining notes are on the crystal's structure and ground state.", "The gap in r²SCAN+rVV10 is typically 20 to 30% too narrow, by our tests."], "caution": "Some of these results are doubtful; see the notes after them.", "values": {"electron_frohlich_coupling": null, "electron_polaron_binding_meV": null, "electron_polaron_mass_m_e": null, "hole_frohlich_coupling": 0.776, "hole_polaron_binding_meV": 20, "hole_polaron_mass_m_e": 0.48, "mean_longitudinal_polar_phonon_meV": 26}, "structure": {"cell": {"a": 9.005}, "sites": [["Ca", "4a", 0.0665, 0.0665, 0.0665], ["Ca", "4a", 0.5704, 0.5704, 0.5704], ["Ca", "4a", 0.8146, 0.8146, 0.8146], ["La", "4a", 0.3165, 0.3165, 0.3165], ["As", "12b", 0.0006, 0.7499, 0.1237]], "relaxed_in": "r²SCAN+rVV10", "starting_structure": "a calculated one from the Alexandria database"}, "ground_state": {"method": "r²SCAN+rVV10", "program": "dft", "energy_above_hull_meV_per_atom": 0, "magnetic_order": "none"}, "notes_on_the_results": {"notes": ["ε∞ is 10.04 and ε₀ is 22.9, and 1/ε∞ − 1/ε₀, as a mean over directions, is 0.0560. The longitudinal polar modes that screen most lie between 14 and 30 meV.", "Electrons, at Γ: the conductivity mass is 1.4, and α uses ⟨√m⟩² = 1.2, over 2 bands. Summed over the polar modes, α is 1.43, and with a mean phonon of 26 meV the length √(ħ/2mω) is 11.0 Å. The polaron is bound by 37.7 meV, and its mass is 1.9. By direction and band, the masses run from about 0.35 to 15 or more, so one mass stands for them only roughly. None of these numbers for the electrons counts as a value, since in some directions their band turns back short of the energy at which its mass is fitted, so that the fitted masses jump from one direction to the next.", "Holes, at Γ: the conductivity mass is 0.42, and α uses ⟨√m⟩² = 0.36, over 3 bands. Summed over the polar modes, α is 0.78, and with a mean phonon of 26 meV the length √(ħ/2mω) is 20.3 Å. The polaron is bound by 20.2 meV, and its mass is 0.48. By direction and band, the masses run from about 0.15 to 0.71 or more, so one mass stands for them only roughly.", "Each band within 0.12 eV of an edge is calculated out to 0.4 Å⁻¹ from it, and interpolated smoothly between the calculated directions. The conductivity mass is from the carriers' mean squared speed in those bands, by Boltzmann's weights. Their kT is set to two fifths of the phonons' energy, so that a parabolic band's current would be carried at that energy.", "For the coupling and the range of masses, a band is taken as a parabola in each direction, which understates α and the polaron's mass where it flattens further out. Where it doesn't reach the phonons' energy, the parabola is fitted where it comes nearest to that, and is rough. In the coupling, a split-off band counts by its Boltzmann factor at 300 K, or is left out if it's over 0.04 eV away and flat in some direction. A polaron's mass is the conductivity mass times the factor that Feynman's whole solution gives for the ellipsoid that best fits its band.", "With so narrow a calculated gap, ε∞ and a light band's mass can be far off, and the polarons' values with them."]}, "run_times": {"this_property": ["r²SCAN+rVV10 finite-difference Γ-point phonons with their ground state (28 atoms, 32 k-points): 5.3 min on 16 vCPUs (Intel Xeon).", "r²SCAN DFPT permittivity and Born charges with their ground state (28 atoms, 32 k-points, further k-points of its own for the field's response): 50 s on 16 vCPUs (Intel Xeon).", "r²SCAN+rVV10 single point with band energies (28 atoms, 3×3×3 k-mesh, bands at 56 k-points): 2.5 min on 16 vCPUs (Intel Xeon).", "Together these used 2.3 vCPU-hours."]}}